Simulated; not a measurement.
{"formula": "KBC4O8", "space_group": "Cmcm", "property": "spin–orbit splittings at the band edges", "method": {"name": "r²SCAN with spin–orbit coupling", "program": "dft", "known_error": "In our tests on 11 semiconductors with no atom heavier than tellurium, r²SCAN's split-off energies were typically 5% under the measured ones (in Carrier and Wei, arXiv:cond-mat/0403409), while its gaps are usually too narrow, and its spin splittings have had only one test against measurement (Sakano et al., arXiv:1205.3005)."}, "notes": ["The bands, and so the gap, were made self-consistent with spin–orbit coupling, with no atom moved.", "The crystal has an inversion, which with time reversal keeps every level twofold, so no band's spins are split.", "Coordinates of k are in the reciprocal axes of the conventional cell.", "The remaining notes are on the crystal's structure and ground state.", "The gap in r²SCAN is typically 20 to 30% too narrow, by our tests."], "structure": {"cell": {"a": 8.243, "b": 10.974, "c": 8.184}, "sites": [["K", "4c", 0, 0.0686, 0.25], ["B", "4c", 0, 0.5695, 0.25], ["C", "8f", 0, 0.2346, 0.6561], ["C", "8g", 0.0932, 0.373, 0.25], ["O", "8f", 0, 0.1458, 0.5697], ["O", "8f", 0, 0.3493, 0.6069], ["O", "8g", 0.1425, 0.4877, 0.25], ["O", "8g", 0.1773, 0.2834, 0.25]], "relaxed_in": "r²SCAN", "starting_structure": "a measured one from the Crystallography Open Database"}, "values": {"r²SCAN_gap_without_the_coupling_eV": 4.0, "r²SCAN_gap_with_the_coupling_eV": 4.0, "valence_top_at": "near k = (0, 0, 0.33)", "conduction_bottom_at": "near k = (0, 0, 0.33)", "valence_spin_splitting_meV": 0, "valence_spin_splitting_coefficient_α_eV_Å": 0, "conduction_spin_splitting_meV": 0, "conduction_spin_splitting_coefficient_α_eV_Å": 0}, "ground_state": {"method": "r²SCAN", "program": "dft", "energy_above_hull_meV_per_atom": 77, "magnetic_order": "none"}, "notes_on_the_results": {"notes": ["Without the coupling, neither edge is a threefold level that lies clear of the other bands, so no split-off energy is given."]}, "run_times": {"this_property": ["r²SCAN+SOC single point with band energies (28 atoms, 32 k-points, with a search for the band edges over many further k-points): 18 s on 16 vCPUs (AMD EPYC)."]}}